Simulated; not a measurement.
{"formula": "Ca2Cu3ZnGe4", "space_group": "P-4m2", "property": "Bader charges", "method": {"name": "r²SCAN, with Bader's analysis of the density", "program": "our DFT code", "known_error": "In our tests on over 100 crystals, our DFT code's and VASP's mean charges of an element differed by 0.01 e in the median, and by about 0.3 e at most, in perchlorates, where our DFT code's match a calculation with all the electrons."}, "notes": ["Sites are numbered by element in the order of the structure's list, and are given only where an element's atoms differ by 0.05 e or more.", "A Bader charge is not an oxidation state: in a salt it's usually smaller, and in an alloy it also counts how the atoms share the space.", "Our own script averages the atoms' charges, and gives any maximum of the density on a bond between two like atoms of a non-metal or metalloid to those atoms.", "Electrons between the atoms, as in an electride, count as an atom's unless the density has a maximum there."], "structure": {"cell": {"a": 4.099, "c": 10.455}, "sites": [["Ca", "2g", 0, 0.5, 0.2486], ["Cu", "1a", 0, 0, 0], ["Cu", "2g", 0, 0.5, 0.6335], ["Zn", "1b", 0.5, 0.5, 0], ["Ge", "1c", 0.5, 0.5, 0.5], ["Ge", "1d", 0, 0, 0.5], ["Ge", "2g", 0, 0.5, 0.8617]], "relaxed_in": "r²SCAN", "starting_structure": "a calculated one from the Alexandria database"}, "values": {"mean_charges_e": {"Ca": 1.41, "Cu": -0.29, "Zn": 0.12, "Ge": -0.52}, "charges_of_unlike_sites_e": {"Cu1": -0.16, "Cu2": -0.35, "Ge1": -0.28, "Ge2": -0.28, "Ge3": -0.77}, "mean_basin_volumes_Å3": {"Ca": 13.7, "Cu": 16.0, "Zn": 15.3, "Ge": 21.3}}, "ground_state": {"method": "r²SCAN", "program": "our DFT code", "energy_above_hull_meV_per_atom": 31, "magnetic_order": "none"}, "run_times": {"this_property": ["Our DFT code, r²SCAN single point with Bader charges (10 atoms, 486 k-points): 49 s on 4 vCPUs (AMD EPYC)."]}}